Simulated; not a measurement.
{"formula": "Be4B", "space_group": "P4/nmm", "property": "orbital make-up of the electronic states", "method": {"name": "r²SCAN, with Löwdin's projections of the states", "program": "our DFT code", "known_error": "In our tests on 61 crystals, our DFT code and VASP agreed within 0.05 eV on a centre and 1 point on a share nine times in ten, but another choice of orbitals often changes a share by 10 to 60% of itself, and typically moves a centre by 0.1 eV, or by 0.3 for an early metal's d and 0.7 for a metal's p."}, "notes": ["Our DFT code projects the states on free atoms' orbitals, made orthogonal by Löwdin's method, and our own script averages over energy, so counts and shares are approximate.", "A shell's centre is the mean energy of the middle 80% of its filled states, over all its element's atoms, and its marks are the means around their 10% and 90% points. Its count includes its share of the bonds, so a formally empty shell has one too.", "Energies are from the Fermi level, and states are counted down to −17 eV. A shell may have gaps between its marks, so its centre is a mean and needn't be a level. Weight in a distant band can pull a mark far out, and the centre too.", "Densities of states are of both spins, and are converged to about 5%, except beside narrow peaks and in dips. Those at the Fermi level are averaged over about 0.1 eV, so beside a steep edge they take in its tail."], "values": {"filled_shells": {"B 2p": {"electrons_per_atom": 2.7, "centre_eV": -4.16, "lower_mark_eV": -7.6, "upper_mark_eV": -1.6}}, "states_at_the_fermi_level_per_eV_per_atom": 0.087, "mean_states_per_eV_per_atom_in_ranges_from_the_fermi_level": {"−1.5 to 0 eV": 0.099, "−0.3 to 0 eV": 0.09, "0 to 0.3 eV": 0.086, "0 to 1.5 eV": 0.087}, "shares_at_the_fermi_level_percent": {"B 2p": 25, "the rest": 75}, "states_at_the_fermi_level_per_eV_per_atom_of_its_element": {"B 2p": 0.11}}, "structure": {"origin_choice": 2, "cell": {"a": 3.349, "c": 6.998}, "sites": [["Be", "2a", 0.75, 0.25, 0], ["Be", "2c", 0.25, 0.25, 0.4809], ["Be", "4f", 0.75, 0.25, 0.3051], ["B", "2c", 0.25, 0.25, 0.1693]], "relaxed_in": "r²SCAN", "starting_structure": "a measured one from the Crystallography Open Database"}, "ground_state": {"method": "r²SCAN", "program": "our DFT code", "energy_above_hull_meV_per_atom": 16, "magnetic_order": "none"}, "notes_on_the_results": {"notes": ["Within 1.5 eV of the Fermi level the density of states, per eV and atom and averaged over about 0.1 eV, is highest (0.18) at the lower end of that range. Within 1.5 eV of the Fermi level it is lowest (0.082) at the upper end of that range.", "The rest of the states lies in shells that aren't named, such as most elements' outer s, or in no orbital, as between the atoms. At the Fermi level it is so large that the named shells are a poor description."]}, "run_times": {"this_property": ["Our DFT code, r²SCAN single point with density of states (10 atoms, 605 k-points, 4,000-point k-mesh for the density of states): 6 s on 16 vCPUs (AMD EPYC)."]}}